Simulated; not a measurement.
{"material": "amorphous Al₀.₈Ba₀.₂O₁.₄ on 4H-SiC", "family": "amorphous insulators on GaN and silicon carbide", "design": {"channel": "4H-SiC", "host": "Al", "guest": "Ba", "share": 0.2, "nitrogen": 0}, "what": "one periodic stack of amorphous Al₀.₈Ba₀.₂O₁.₄ and 4H-SiC(0001), with two interfaces", "formula": "Al36Ba9C120H24O75Si120", "method": "Quenched from the melt with the learned potential PET-MAD, and partly relaxed in r²SCAN with the channel's inner planes held. The barriers use this stack's line-up, HSE06 edges for the channel, and dielectric-dependent PBE0 edges for the vibrating glass. The channel is two mirrored halves, whose backs are capped with hydrogen and face each other across a gap.", "check_against_measurements": {"summary": "Barriers for holes were compared with 18 photoemission values from three groups, mostly of simple oxides on GaN. A change of insulator within one group's values was 0.63 eV off, against 1.03 eV for predicting no change, but among the metal oxides alone it was hardly better than predicting no change. Barriers for electrons failed the same check (1.6 eV off, no better than no change), and oxynitrides, the interface's own dipole and the other properties are unchecked.", "properties": {"barrier for holes": {"bar": "missed, with an error in a change of 0.63 eV, where 0.5 was allowed and predicting no change gives 1.03", "least_change_taken_as_resolved": "0.65 eV"}}, "failed": {"barrier for electrons": "an error in a change of 1.63 eV, against a bar of 0.50 and 1.60 for predicting no change"}}, "known_limit": "Against 12 measured cases on GaN and SiC, ten of this method's conduction edges were within about 0.8 eV, as often high as low. MgO's was about 3 eV too low, and that of an oxide of Al and Ti 1.5 eV too high. So a change in the barrier for electrons between insulators was no better than predicting none.", "caveats": ["By our own rule, a cell is partly crystallised if its cations' strongest Bragg peak is over half a perfect crystal's. Glassy ones have 0.15 to 0.4 of it, and some lie between.", "The hybrid's gaps of these glasses can miss those of real films by about 2 eV either way. Silica's is 9.9 eV against a measured 8.9 (Afanas'ev and Stesmans, 2000), and MgO's barriers on GaN are 2.3 eV for holes and 0.1 for electrons, against a measured 1.2 and 2.8 (Supardan and colleagues, 2019)."], "against_photoemission": "This very pair wasn't compared. In the check's Al₂O₃ on 4H-SiC, the insulator's conduction edge over the channel's valence edge is 0.82 eV below one group's measured value, and the barrier for holes is 0.71 eV above one group's measured value. This design may miss by another amount.", "quench_ps": 13.8, "partly_crystallised": false, "strongest_bragg_peak_of_the_cations": 0.149, "barriers_ev": {"electrons": 1.024, "holes": 2.773}, "r2scan_gap_at_one_k_point_ev": 3.087, "largest_force_left_ev_angstrom": 0.04, "structure_from_learned_potential": {"lattice_angstrom": [[9.228, 5.328, 0.0], [-9.228, 5.328, 0.0], [0.0, 0.0, 46.28]], "sites_fractional": [["Si", 0.0006, 0.5062, 0.5932], ["Si", 0.1674, 0.8397, 0.5911], ["Si", 0.0011, 0.0063, 0.5899], ["Si", 0.1641, 0.3365, 0.5919], ["Si", 0.3323, 0.6696, 0.5935], ["Si", 0.3362, 0.1712, 0.5927], ["Si", 0.5033, 0.5026, 0.5946], ["Si", 0.6682, 0.8366, 0.593], ["Si", 0.4999, 0.0044, 0.5932], ["Si", 0.667, 0.3367, 0.5914], ["Si", 0.835, 0.6741, 0.5903], ["Si", 0.8302, 0.1697, 0.5915], ["C", 0.1674, 0.6707, 0.5785], ["C", 0.3349, 0.0046, 0.5786], ["C", 0.1694, 0.1714, 0.5788], ["C", 0.3341, 0.503, 0.5803], ["C", 0.5007, 0.8365, 0.5805], ["C", 0.5004, 0.3366, 0.5786], ["C", 0.6657, 0.67, 0.5786], ["C", 0.8326, 0.003, 0.578], ["C", 0.6651, 0.1687, 0.5783], ["C", 0.8341, 0.5045, 0.5791], ["C", 0.0021, 0.8401, 0.5775], ["C", 0.9984, 0.338, 0.5787], ["Si", 0.1669, 0.6669, 0.5379], ["Si", 0.334, 0.001, 0.5378], ["Si", 0.1676, 0.1676, 0.5376], ["Si", 0.3336, 0.5007, 0.5386], ["Si", 0.5, 0.8338, 0.5384], ["Si", 0.4998, 0.3339, 0.538], ["Si", 0.6658, 0.6669, 0.5379], ["Si", 0.8328, 0.0, 0.5374], ["Si", 0.666, 0.1667, 0.5376], ["Si", 0.8334, 0.5005, 0.5378], ["Si", 0.0004, 0.8346, 0.537], ["Si", 0.9998, 0.3346, 0.5379], ["C", 0.1667, 0.5, 0.5243], ["C", 0.3333, 0.8333, 0.5243], ["C", 0.1667, 1.0, 0.5243], ["C", 0.3333, 0.3333, 0.5243], ["C", 0.5, 0.6667, 0.5243], ["C", 0.5, 0.1667, 0.5243], ["C", 0.6667, 0.5, 0.5243], ["C", 0.8333, 0.8333, 0.5243], ["C", 0.6667, 1.0, 0.5243], ["C", 0.8333, 0.3333, 0.5243], ["C", 0.0, 0.6667, 0.5243], ["C", 0.0, 0.1667, 0.5243], ["Si", 0.1667, 0.5, 0.4833], ["Si", 0.3333, 0.8333, 0.4833], ["Si", 0.1667, 1.0, 0.4833], ["Si", 0.3333, 0.3333, 0.4833], ["Si", 0.5, 0.6667, 0.4833], ["Si", 0.5, 0.1667, 0.4833], ["Si", 0.6667, 0.5, 0.4833], ["Si", 0.8333, 0.8333, 0.4833], ["Si", 0.6667, 1.0, 0.4833], ["Si", 0.8333, 0.3333, 0.4833], ["Si", 0.0, 0.6667, 0.4833], ["Si", 0.0, 0.1667, 0.4833], ["C", 0.1667, 0.6667, 0.4697], ["C", 0.3333, 0.0, 0.4697], ["C", 0.1667, 0.1667, 0.4697], ["C", 0.3333, 0.5, 0.4697], ["C", 0.5, 0.8333, 0.4697], ["C", 0.5, 0.3333, 0.4697], ["C", 0.6667, 0.6667, 0.4697], ["C", 0.8333, 0.0, 0.4697], ["C", 0.6667, 0.1667, 0.4697], ["C", 0.8333, 0.5, 0.4697], ["C", 0.0, 0.8333, 0.4697], ["C", 0.0, 0.3333, 0.4697], ["Si", 0.1667, 0.6667, 0.4289], ["Si", 0.3333, 0.0, 0.4289], ["Si", 0.1667, 0.1667, 0.4289], ["Si", 0.3333, 0.5, 0.4289], ["Si", 0.5, 0.8333, 0.4289], ["Si", 0.5, 0.3333, 0.4289], ["Si", 0.6667, 0.6667, 0.4289], ["Si", 0.8333, 0.0, 0.4289], ["Si", 0.6667, 0.1667, 0.4289], ["Si", 0.8333, 0.5, 0.4289], ["Si", 0.0, 0.8333, 0.4289], ["Si", 0.0, 0.3333, 0.4289], ["C", 1.0, 0.5, 0.4154], ["C", 0.1667, 0.8333, 0.4154], ["C", 0.0, 0.0, 0.4154], ["C", 0.1667, 0.3333, 0.4154], ["C", 0.3333, 0.6667, 0.4154], ["C", 0.3333, 0.1667, 0.4154], ["C", 0.5, 0.5, 0.4154], ["C", 0.6667, 0.8333, 0.4154], ["C", 0.5, 1.0, 0.4154], ["C", 0.6667, 0.3333, 0.4154], ["C", 0.8333, 0.6667, 0.4154], ["C", 0.8333, 0.1667, 0.4154], ["Si", 1.0, 0.5, 0.3745], ["Si", 0.1667, 0.8333, 0.3745], ["Si", 0.0, 0.0, 0.3745], ["Si", 0.1667, 0.3333, 0.3745], ["Si", 0.3333, 0.6667, 0.3745], ["Si", 0.3333, 0.1667, 0.3745], ["Si", 0.5, 0.5, 0.3745], ["Si", 0.6667, 0.8333, 0.3745], ["Si", 0.5, 1.0, 0.3745], ["Si", 0.6667, 0.3333, 0.3745], ["Si", 0.8333, 0.6667, 0.3745], ["Si", 0.8333, 0.1667, 0.3745], ["C", 0.1667, 0.6667, 0.3609], ["C", 0.3333, 0.0, 0.3609], ["C", 0.1667, 0.1667, 0.3609], ["C", 0.3333, 0.5, 0.3609], ["C", 0.5, 0.8333, 0.3609], ["C", 0.5, 0.3333, 0.3609], ["C", 0.6667, 0.6667, 0.3609], ["C", 0.8333, 0.0, 0.3609], ["C", 0.6667, 0.1667, 0.3609], ["C", 0.8333, 0.5, 0.3609], ["C", 0.0, 0.8333, 0.3609], ["C", 0.0, 0.3333, 0.3609], ["H", 0.1667, 0.6667, 0.3378], ["H", 0.3333, 0.0, 0.3378], ["H", 0.1667, 0.1667, 0.3378], ["H", 0.3333, 0.5, 0.3378], ["H", 0.5, 0.8333, 0.3378], ["H", 0.5, 0.3333, 0.3378], ["H", 0.6667, 0.6667, 0.3378], ["H", 0.8333, 0.0, 0.3378], ["H", 0.6667, 0.1667, 0.3378], ["H", 0.8333, 0.5, 0.3378], ["H", 0.0, 0.8333, 0.3378], ["H", 0.0, 0.3333, 0.3378], ["Si", 0.0015, 0.5062, 0.9996], ["Si", 0.1728, 0.8342, 0.0001], ["Si", 0.9989, 0.9963, 0.9991], ["Si", 0.1646, 0.3284, 0.0002], ["Si", 0.3315, 0.6618, 0.0016], ["Si", 0.3363, 0.1683, 0.9992], ["Si", 0.4989, 0.4962, 0.9997], ["Si", 0.6725, 0.8359, 0.9997], ["Si", 0.5014, 0.9991, 0.0], ["Si", 0.6654, 0.3343, 0.9989], ["Si", 0.8371, 0.6651, 0.0006], ["Si", 0.8361, 0.167, 0.0006], ["C", 0.1694, 0.668, 0.0146], ["C", 0.3366, 0.0013, 0.0131], ["C", 0.1659, 0.1631, 0.0127], ["C", 0.332, 0.4961, 0.0136], ["C", 0.5018, 0.8314, 0.0129], ["C", 0.5003, 0.3327, 0.0143], ["C", 0.6681, 0.6668, 0.0124], ["C", 0.8356, 0.0004, 0.0141], ["C", 0.6676, 0.1664, 0.0126], ["C", 0.8325, 0.4981, 0.0138], ["C", 0.0042, 0.8331, 0.0134], ["C", 0.001, 0.3357, 0.0129], ["Si", 0.1668, 0.6669, 0.0548], ["Si", 0.3339, 0.0005, 0.0542], ["Si", 0.1664, 0.1658, 0.054], ["Si", 0.3329, 0.4989, 0.0545], ["Si", 0.5006, 0.8332, 0.0544], ["Si", 0.5001, 0.3332, 0.0544], ["Si", 0.667, 0.6667, 0.054], ["Si", 0.8338, 0.9999, 0.0546], ["Si", 0.6665, 0.1668, 0.054], ["Si", 0.8329, 0.4995, 0.0544], ["Si", 0.001, 0.8335, 0.0543], ["Si", 0.0001, 0.3339, 0.0542], ["C", 0.1667, 0.5, 0.0679], ["C", 0.3333, 0.8333, 0.0679], ["C", 0.1667, 1.0, 0.0679], ["C", 0.3333, 0.3333, 0.0679], ["C", 0.5, 0.6667, 0.0679], ["C", 0.5, 0.1667, 0.0679], ["C", 0.6667, 0.5, 0.0679], ["C", 0.8333, 0.8333, 0.0679], ["C", 0.6667, 1.0, 0.0679], ["C", 0.8333, 0.3333, 0.0679], ["C", 0.0, 0.6667, 0.0679], ["C", 0.0, 0.1667, 0.0679], ["Si", 0.1667, 0.5, 0.1088], ["Si", 0.3333, 0.8333, 0.1088], ["Si", 0.1667, 1.0, 0.1088], ["Si", 0.3333, 0.3333, 0.1088], ["Si", 0.5, 0.6667, 0.1088], ["Si", 0.5, 0.1667, 0.1088], ["Si", 0.6667, 0.5, 0.1088], ["Si", 0.8333, 0.8333, 0.1088], ["Si", 0.6667, 1.0, 0.1088], ["Si", 0.8333, 0.3333, 0.1088], ["Si", 0.0, 0.6667, 0.1088], ["Si", 0.0, 0.1667, 0.1088], ["C", 0.1667, 0.6667, 0.1224], ["C", 0.3333, 0.0, 0.1224], ["C", 0.1667, 0.1667, 0.1224], ["C", 0.3333, 0.5, 0.1224], ["C", 0.5, 0.8333, 0.1224], ["C", 0.5, 0.3333, 0.1224], ["C", 0.6667, 0.6667, 0.1224], ["C", 0.8333, 0.0, 0.1224], ["C", 0.6667, 0.1667, 0.1224], ["C", 0.8333, 0.5, 0.1224], ["C", 0.0, 0.8333, 0.1224], ["C", 0.0, 0.3333, 0.1224], ["Si", 0.1667, 0.6667, 0.1632], ["Si", 0.3333, 0.0, 0.1632], ["Si", 0.1667, 0.1667, 0.1632], ["Si", 0.3333, 0.5, 0.1632], ["Si", 0.5, 0.8333, 0.1632], ["Si", 0.5, 0.3333, 0.1632], ["Si", 0.6667, 0.6667, 0.1632], ["Si", 0.8333, 0.0, 0.1632], ["Si", 0.6667, 0.1667, 0.1632], ["Si", 0.8333, 0.5, 0.1632], ["Si", 0.0, 0.8333, 0.1632], ["Si", 0.0, 0.3333, 0.1632], ["C", 1.0, 0.5, 0.1767], ["C", 0.1667, 0.8333, 0.1767], ["C", 0.0, 0.0, 0.1767], ["C", 0.1667, 0.3333, 0.1767], ["C", 0.3333, 0.6667, 0.1767], ["C", 0.3333, 0.1667, 0.1767], ["C", 0.5, 0.5, 0.1767], ["C", 0.6667, 0.8333, 0.1767], ["C", 0.5, 1.0, 0.1767], ["C", 0.6667, 0.3333, 0.1767], ["C", 0.8333, 0.6667, 0.1767], ["C", 0.8333, 0.1667, 0.1767], ["Si", 1.0, 0.5, 0.2176], ["Si", 0.1667, 0.8333, 0.2176], ["Si", 0.0, 0.0, 0.2176], ["Si", 0.1667, 0.3333, 0.2176], ["Si", 0.3333, 0.6667, 0.2176], ["Si", 0.3333, 0.1667, 0.2176], ["Si", 0.5, 0.5, 0.2176], ["Si", 0.6667, 0.8333, 0.2176], ["Si", 0.5, 1.0, 0.2176], ["Si", 0.6667, 0.3333, 0.2176], ["Si", 0.8333, 0.6667, 0.2176], ["Si", 0.8333, 0.1667, 0.2176], ["C", 0.1667, 0.6667, 0.2312], ["C", 0.3333, 0.0, 0.2312], ["C", 0.1667, 0.1667, 0.2312], ["C", 0.3333, 0.5, 0.2312], ["C", 0.5, 0.8333, 0.2312], ["C", 0.5, 0.3333, 0.2312], ["C", 0.6667, 0.6667, 0.2312], ["C", 0.8333, 0.0, 0.2312], ["C", 0.6667, 0.1667, 0.2312], ["C", 0.8333, 0.5, 0.2312], ["C", 0.0, 0.8333, 0.2312], ["C", 0.0, 0.3333, 0.2312], ["H", 0.1667, 0.6667, 0.2544], ["H", 0.3333, 0.0, 0.2544], ["H", 0.1667, 0.1667, 0.2544], ["H", 0.3333, 0.5, 0.2544], ["H", 0.5, 0.8333, 0.2544], ["H", 0.5, 0.3333, 0.2544], ["H", 0.6667, 0.6667, 0.2544], ["H", 0.8333, 0.0, 0.2544], ["H", 0.6667, 0.1667, 0.2544], ["H", 0.8333, 0.5, 0.2544], ["H", 0.0, 0.8333, 0.2544], ["H", 0.0, 0.3333, 0.2544], ["Al", 0.8087, 0.3932, 0.7979], ["Al", 0.3193, 0.2652, 0.7457], ["Al", 0.0752, 0.5426, 0.9024], ["O", 0.4848, 0.4798, 0.9648], ["O", 0.8351, 0.1566, 0.9648], ["Al", 0.8436, 0.8472, 0.6416], ["Ba", 0.2166, 0.0488, 0.9136], ["O", 0.9168, 0.5534, 0.9111], ["Al", 0.5921, 0.2876, 0.7136], ["O", 0.6969, 0.207, 0.7965], ["O", 0.5118, 0.5005, 0.6292], ["O", 0.1352, 0.5344, 0.8681], ["O", 0.7516, 0.7796, 0.7773], ["O", 0.9699, 0.0721, 0.7872], ["Ba", 0.0716, 0.8716, 0.7811], ["O", 0.8542, 0.6789, 0.9651], ["O", 0.731, 0.6482, 0.7211], ["O", 0.6865, 0.8438, 0.6289], ["O", 0.4874, 0.3106, 0.7759], ["O", 0.1861, 0.2354, 0.7189], ["O", 0.1884, 0.8303, 0.9641], ["Al", 0.6401, 0.8713, 0.8499], ["O", 0.4668, 0.6326, 0.7532], ["O", 0.8094, 0.9346, 0.8649], ["O", 0.8323, 0.1654, 0.6266], ["O", 0.4753, 0.5353, 0.8073], ["O", 0.5007, 0.02, 0.6289], ["O", 0.5123, 0.8508, 0.9227], ["O", 0.9132, 0.241, 0.8648], ["Ba", 0.3197, 0.403, 0.6698], ["O", 0.2145, 0.1138, 0.8171], ["Al", 0.5103, 0.1797, 0.6429], ["Al", 0.8848, 0.8071, 0.7142], ["O", 0.3275, 0.805, 0.7326], ["Ba", 0.1843, 0.0026, 0.6759], ["O", 0.1138, 0.5489, 0.7268], ["Al", 0.9295, 0.4114, 0.7281], ["Al", 0.8228, 0.9579, 0.7667], ["O", 0.1961, 0.715, 0.919], ["Al", 0.835, 0.6626, 0.8986], ["O", 0.5862, 0.1682, 0.7414], ["Al", 0.8839, 0.6028, 0.835], ["O", 0.2417, 0.3239, 0.7743], ["O", 0.2568, 0.6095, 0.7859], ["Al", 0.3009, 0.6493, 0.7496], ["O", 0.0462, 0.7498, 0.827], ["Al", 0.45, 0.1326, 0.7686], ["O", 0.4826, 0.6291, 0.6944], ["O", 0.695, 0.8556, 0.9634], ["O", 0.4853, 0.3819, 0.7217], ["Al", 0.5973, 0.0179, 0.8069], ["O", 0.992, 0.1537, 0.678], ["O", 0.1644, 0.8374, 0.6264], ["Al", 0.0285, 0.3892, 0.8454], ["Al", 0.982, 0.1729, 0.6421], ["Al", 0.2876, 0.4735, 0.7967], ["O", 0.8869, 0.8359, 0.6766], ["Al", 0.3466, 0.8067, 0.9436], ["O", 0.5014, 0.9801, 0.9638], ["Al", 0.2536, 0.4856, 0.9428], ["O", 0.6505, 0.3365, 0.9641], ["O", 0.1529, 0.357, 0.8231], ["O", 0.6602, 0.3263, 0.6268], ["O", 0.5076, 0.2001, 0.6803], ["O", 0.0087, 0.5362, 0.9655], ["Al", 0.5537, 0.4184, 0.8062], ["Al", 0.9766, 0.2218, 0.9357], ["Al", 0.8865, 0.0921, 0.8846], ["O", 0.0112, 0.5282, 0.6286], ["O", 0.3481, 0.1697, 0.6287], ["Al", 0.7493, 0.1896, 0.7583], ["O", 0.781, 0.59, 0.8648], ["Ba", 0.6496, 0.2422, 0.8789], ["O", 0.1572, 0.3241, 0.9643], ["O", 0.3471, 0.0394, 0.8646], ["O", 0.7098, 0.7159, 0.916], ["Al", 0.8434, 0.8209, 0.9451], ["O", 0.2, 0.7434, 0.6772], ["O", 0.5641, 0.8271, 0.812], ["O", 0.866, 0.3948, 0.7633], ["O", 0.4779, 0.3105, 0.9108], ["O", 0.8998, 0.9685, 0.7306], ["O", 0.0342, 0.1392, 0.909], ["Ba", 0.5108, 0.8556, 0.6747], ["O", 0.9909, 0.0127, 0.627], ["Al", 0.5731, 0.7059, 0.7872], ["O", 0.9185, 0.4489, 0.8284], ["Al", 0.3673, 0.1192, 0.8314], ["O", 0.3839, 0.55, 0.9164], ["Al", 0.5405, 0.7124, 0.9072], ["O", 0.2933, 0.0877, 0.749], ["O", 0.9822, 0.9818, 0.9639], ["Al", 0.1284, 0.1969, 0.8021], ["Ba", 0.7388, 0.5286, 0.6659], ["O", 0.5018, 0.3039, 0.8361], ["O", 0.7817, 0.1018, 0.9152], ["O", 0.1413, 0.3153, 0.6271], ["O", 0.4232, 0.0272, 0.8011], ["Al", 0.1616, 0.7278, 0.714], ["Al", 0.5487, 0.5803, 0.7239], ["O", 0.6056, 0.018, 0.8454], ["Al", 0.0187, 0.6803, 0.9429], ["O", 0.8476, 0.7018, 0.6251], ["Al", 0.1651, 0.6854, 0.6416], ["O", 0.7462, 0.5156, 0.8058], ["O", 0.8954, 0.227, 0.731], ["Ba", 0.2952, 0.7896, 0.8464], ["O", 0.6891, 0.0085, 0.7695], ["O", 0.9742, 0.8055, 0.9204], ["O", 0.5182, 0.7171, 0.8696], ["O", 0.3185, 0.675, 0.6292], ["O", 0.7834, 0.3949, 0.7072], ["O", 0.3486, 0.1784, 0.9642], ["Al", 0.5001, 0.3367, 0.9475], ["O", 0.0817, 0.4087, 0.9233], ["Al", 0.6641, 0.9938, 0.9437], ["Al", 0.9979, 0.1523, 0.7156], ["Ba", 0.3795, 0.4187, 0.8708], ["O", 0.0423, 0.7933, 0.7204], ["O", 0.3222, 0.6517, 0.9653]]}, "structure_after_r2scan": {"lattice_angstrom": [[9.228, 5.328, 0.0], [-9.228, 5.328, 0.0], [0.0, 0.0, 46.28]], "sites_fractional": [["Si", 0.9995, 0.5037, 0.5926], ["Si", 0.1665, 0.8378, 0.5912], ["Si", 0.9995, 0.0035, 0.59], ["Si", 0.1633, 0.3342, 0.5922], ["Si", 0.3321, 0.6678, 0.5931], ["Si", 0.335, 0.1691, 0.5927], ["Si", 0.5026, 0.5018, 0.5946], ["Si", 0.6675, 0.8349, 0.5928], ["Si", 0.4991, 0.0026, 0.5932], ["Si", 0.6651, 0.3342, 0.5914], ["Si", 0.833, 0.6717, 0.5901], ["Si", 0.83, 0.1685, 0.5915], ["C", 0.1667, 0.6692, 0.5784], ["C", 0.3339, 0.0027, 0.5786], ["C", 0.1681, 0.1692, 0.579], ["C", 0.3329, 0.5011, 0.5803], ["C", 0.5001, 0.8352, 0.5804], ["C", 0.4993, 0.3351, 0.5786], ["C", 0.6648, 0.6686, 0.5783], ["C", 0.832, 0.0018, 0.578], ["C", 0.6647, 0.1672, 0.5783], ["C", 0.8326, 0.5023, 0.5791], ["C", 0.0012, 0.8379, 0.5775], ["C", 0.9983, 0.3365, 0.5786], ["Si", 0.1667, 0.6667, 0.5378], ["Si", 0.3338, 0.0007, 0.5379], ["Si", 0.1675, 0.1671, 0.5378], ["Si", 0.3333, 0.5001, 0.5386], ["Si", 0.5001, 0.8336, 0.5384], ["Si", 0.4996, 0.3336, 0.5381], ["Si", 0.6656, 0.6667, 0.5379], ["Si", 0.8326, 0.9998, 0.5375], ["Si", 0.666, 0.1663, 0.5377], ["Si", 0.833, 0.5, 0.5378], ["Si", 0.0004, 0.8344, 0.5371], ["Si", 0.9998, 0.3343, 0.5379], ["C", 0.1667, 0.5, 0.5243], ["C", 0.3333, 0.8333, 0.5243], ["C", 0.1667, 1.0, 0.5243], ["C", 0.3333, 0.3333, 0.5243], ["C", 0.5, 0.6667, 0.5243], ["C", 0.5, 0.1667, 0.5243], ["C", 0.6667, 0.5, 0.5243], ["C", 0.8333, 0.8333, 0.5243], ["C", 0.6667, 1.0, 0.5243], ["C", 0.8333, 0.3333, 0.5243], ["C", 0.0, 0.6667, 0.5243], ["C", 0.0, 0.1667, 0.5243], ["Si", 0.1667, 0.5, 0.4833], ["Si", 0.3333, 0.8333, 0.4833], ["Si", 0.1667, 1.0, 0.4833], ["Si", 0.3333, 0.3333, 0.4833], ["Si", 0.5, 0.6667, 0.4833], ["Si", 0.5, 0.1667, 0.4833], ["Si", 0.6667, 0.5, 0.4833], ["Si", 0.8333, 0.8333, 0.4833], ["Si", 0.6667, 1.0, 0.4833], ["Si", 0.8333, 0.3333, 0.4833], ["Si", 0.0, 0.6667, 0.4833], ["Si", 0.0, 0.1667, 0.4833], ["C", 0.1667, 0.6667, 0.4697], ["C", 0.3333, 0.0, 0.4697], ["C", 0.1667, 0.1667, 0.4697], ["C", 0.3333, 0.5, 0.4697], ["C", 0.5, 0.8333, 0.4697], ["C", 0.5, 0.3333, 0.4697], ["C", 0.6667, 0.6667, 0.4697], ["C", 0.8333, 0.0, 0.4697], ["C", 0.6667, 0.1667, 0.4697], ["C", 0.8333, 0.5, 0.4697], ["C", 0.0, 0.8333, 0.4697], ["C", 0.0, 0.3333, 0.4697], ["Si", 0.1667, 0.6667, 0.4289], ["Si", 0.3333, 0.0, 0.4289], ["Si", 0.1667, 0.1667, 0.4289], ["Si", 0.3333, 0.5, 0.4289], ["Si", 0.5, 0.8333, 0.4289], ["Si", 0.5, 0.3333, 0.4289], ["Si", 0.6667, 0.6667, 0.4289], ["Si", 0.8333, 0.0, 0.4289], ["Si", 0.6667, 0.1667, 0.4289], ["Si", 0.8333, 0.5, 0.4289], ["Si", 0.0, 0.8333, 0.4289], ["Si", 0.0, 0.3333, 0.4289], ["C", 1.0, 0.5, 0.4154], ["C", 0.1667, 0.8333, 0.4154], ["C", 0.0, 0.0, 0.4154], ["C", 0.1667, 0.3333, 0.4154], ["C", 0.3333, 0.6667, 0.4154], ["C", 0.3333, 0.1667, 0.4154], ["C", 0.5, 0.5, 0.4154], ["C", 0.6667, 0.8333, 0.4154], ["C", 0.5, 1.0, 0.4154], ["C", 0.6667, 0.3333, 0.4154], ["C", 0.8333, 0.6667, 0.4154], ["C", 0.8333, 0.1667, 0.4154], ["Si", 1.0, 0.5, 0.3745], ["Si", 0.1667, 0.8333, 0.3745], ["Si", 0.0, 0.0, 0.3745], ["Si", 0.1667, 0.3333, 0.3745], ["Si", 0.3333, 0.6667, 0.3745], ["Si", 0.3333, 0.1667, 0.3745], ["Si", 0.5, 0.5, 0.3745], ["Si", 0.6667, 0.8333, 0.3745], ["Si", 0.5, 1.0, 0.3745], ["Si", 0.6667, 0.3333, 0.3745], ["Si", 0.8333, 0.6667, 0.3745], ["Si", 0.8333, 0.1667, 0.3745], ["C", 0.1667, 0.6667, 0.3609], ["C", 0.3333, 0.0, 0.3609], ["C", 0.1667, 0.1667, 0.3609], ["C", 0.3333, 0.5, 0.3609], ["C", 0.5, 0.8333, 0.3609], ["C", 0.5, 0.3333, 0.3609], ["C", 0.6667, 0.6667, 0.3609], ["C", 0.8333, 0.0, 0.3609], ["C", 0.6667, 0.1667, 0.3609], ["C", 0.8333, 0.5, 0.3609], ["C", 0.0, 0.8333, 0.3609], ["C", 0.0, 0.3333, 0.3609], ["H", 0.1667, 0.6667, 0.3378], ["H", 0.3333, 0.0, 0.3378], ["H", 0.1667, 0.1667, 0.3378], ["H", 0.3333, 0.5, 0.3378], ["H", 0.5, 0.8333, 0.3378], ["H", 0.5, 0.3333, 0.3378], ["H", 0.6667, 0.6667, 0.3378], ["H", 0.8333, 0.0, 0.3378], ["H", 0.6667, 0.1667, 0.3378], ["H", 0.8333, 0.5, 0.3378], ["H", 0.0, 0.8333, 0.3378], ["H", 0.0, 0.3333, 0.3378], ["Si", 0.9996, 0.5038, 0.9997], ["Si", 0.1707, 0.8319, 0.0001], ["Si", 0.997, 0.9939, 0.999], ["Si", 0.1633, 0.3262, 0.0003], ["Si", 0.3295, 0.6589, 0.0017], ["Si", 0.335, 0.1664, 0.9995], ["Si", 0.4989, 0.4943, 0.9997], ["Si", 0.6705, 0.8333, 0.0], ["Si", 0.4994, 0.9967, 1.0], ["Si", 0.6644, 0.3316, 0.9991], ["Si", 0.8353, 0.6629, 0.0009], ["Si", 0.8342, 0.1647, 0.0004], ["C", 0.1681, 0.666, 0.0146], ["C", 0.335, 0.9992, 0.013], ["C", 0.1645, 0.161, 0.0127], ["C", 0.3315, 0.4943, 0.0135], ["C", 0.4999, 0.829, 0.0128], ["C", 0.4995, 0.3308, 0.0144], ["C", 0.6671, 0.6649, 0.0126], ["C", 0.8341, 0.9986, 0.0141], ["C", 0.6662, 0.1641, 0.0126], ["C", 0.8311, 0.4961, 0.0139], ["C", 0.0027, 0.8311, 0.0134], ["C", 0.9995, 0.3336, 0.0128], ["Si", 0.1666, 0.6666, 0.0548], ["Si", 0.3337, 0.0001, 0.0542], ["Si", 0.1661, 0.1653, 0.054], ["Si", 0.3328, 0.4985, 0.0544], ["Si", 0.5002, 0.8326, 0.0543], ["Si", 0.5, 0.3329, 0.0544], ["Si", 0.6667, 0.6662, 0.054], ["Si", 0.8337, 0.9997, 0.0545], ["Si", 0.6663, 0.1663, 0.054], ["Si", 0.8325, 0.499, 0.0543], ["Si", 0.001, 0.8332, 0.0542], ["Si", 0.9997, 0.3336, 0.0541], ["C", 0.1667, 0.5, 0.0679], ["C", 0.3333, 0.8333, 0.0679], ["C", 0.1667, 1.0, 0.0679], ["C", 0.3333, 0.3333, 0.0679], ["C", 0.5, 0.6667, 0.0679], ["C", 0.5, 0.1667, 0.0679], ["C", 0.6667, 0.5, 0.0679], ["C", 0.8333, 0.8333, 0.0679], ["C", 0.6667, 1.0, 0.0679], ["C", 0.8333, 0.3333, 0.0679], ["C", 0.0, 0.6667, 0.0679], ["C", 0.0, 0.1667, 0.0679], ["Si", 0.1667, 0.5, 0.1088], ["Si", 0.3333, 0.8333, 0.1088], ["Si", 0.1667, 1.0, 0.1088], ["Si", 0.3333, 0.3333, 0.1088], ["Si", 0.5, 0.6667, 0.1088], ["Si", 0.5, 0.1667, 0.1088], ["Si", 0.6667, 0.5, 0.1088], ["Si", 0.8333, 0.8333, 0.1088], ["Si", 0.6667, 1.0, 0.1088], ["Si", 0.8333, 0.3333, 0.1088], ["Si", 0.0, 0.6667, 0.1088], ["Si", 0.0, 0.1667, 0.1088], ["C", 0.1667, 0.6667, 0.1224], ["C", 0.3333, 0.0, 0.1224], ["C", 0.1667, 0.1667, 0.1224], ["C", 0.3333, 0.5, 0.1224], ["C", 0.5, 0.8333, 0.1224], ["C", 0.5, 0.3333, 0.1224], ["C", 0.6667, 0.6667, 0.1224], ["C", 0.8333, 0.0, 0.1224], ["C", 0.6667, 0.1667, 0.1224], ["C", 0.8333, 0.5, 0.1224], ["C", 0.0, 0.8333, 0.1224], ["C", 0.0, 0.3333, 0.1224], ["Si", 0.1667, 0.6667, 0.1632], ["Si", 0.3333, 0.0, 0.1632], ["Si", 0.1667, 0.1667, 0.1632], ["Si", 0.3333, 0.5, 0.1632], ["Si", 0.5, 0.8333, 0.1632], ["Si", 0.5, 0.3333, 0.1632], ["Si", 0.6667, 0.6667, 0.1632], ["Si", 0.8333, 0.0, 0.1632], ["Si", 0.6667, 0.1667, 0.1632], ["Si", 0.8333, 0.5, 0.1632], ["Si", 0.0, 0.8333, 0.1632], ["Si", 0.0, 0.3333, 0.1632], ["C", 1.0, 0.5, 0.1767], ["C", 0.1667, 0.8333, 0.1767], ["C", 0.0, 0.0, 0.1767], ["C", 0.1667, 0.3333, 0.1767], ["C", 0.3333, 0.6667, 0.1767], ["C", 0.3333, 0.1667, 0.1767], ["C", 0.5, 0.5, 0.1767], ["C", 0.6667, 0.8333, 0.1767], ["C", 0.5, 1.0, 0.1767], ["C", 0.6667, 0.3333, 0.1767], ["C", 0.8333, 0.6667, 0.1767], ["C", 0.8333, 0.1667, 0.1767], ["Si", 1.0, 0.5, 0.2176], ["Si", 0.1667, 0.8333, 0.2176], ["Si", 0.0, 0.0, 0.2176], ["Si", 0.1667, 0.3333, 0.2176], ["Si", 0.3333, 0.6667, 0.2176], ["Si", 0.3333, 0.1667, 0.2176], ["Si", 0.5, 0.5, 0.2176], ["Si", 0.6667, 0.8333, 0.2176], ["Si", 0.5, 1.0, 0.2176], ["Si", 0.6667, 0.3333, 0.2176], ["Si", 0.8333, 0.6667, 0.2176], ["Si", 0.8333, 0.1667, 0.2176], ["C", 0.1667, 0.6667, 0.2312], ["C", 0.3333, 0.0, 0.2312], ["C", 0.1667, 0.1667, 0.2312], ["C", 0.3333, 0.5, 0.2312], ["C", 0.5, 0.8333, 0.2312], ["C", 0.5, 0.3333, 0.2312], ["C", 0.6667, 0.6667, 0.2312], ["C", 0.8333, 0.0, 0.2312], ["C", 0.6667, 0.1667, 0.2312], ["C", 0.8333, 0.5, 0.2312], ["C", 0.0, 0.8333, 0.2312], ["C", 0.0, 0.3333, 0.2312], ["H", 0.1667, 0.6667, 0.2544], ["H", 0.3333, 0.0, 0.2544], ["H", 0.1667, 0.1667, 0.2544], ["H", 0.3333, 0.5, 0.2544], ["H", 0.5, 0.8333, 0.2544], ["H", 0.5, 0.3333, 0.2544], ["H", 0.6667, 0.6667, 0.2544], ["H", 0.8333, 0.0, 0.2544], ["H", 0.6667, 0.1667, 0.2544], ["H", 0.8333, 0.5, 0.2544], ["H", 0.0, 0.8333, 0.2544], ["H", 0.0, 0.3333, 0.2544], ["Al", 0.7978, 0.3718, 0.799], ["Al", 0.3075, 0.2445, 0.7462], ["Al", 0.0643, 0.5324, 0.9027], ["O", 0.4897, 0.4782, 0.9648], ["O", 0.8301, 0.1515, 0.9647], ["Al", 0.8391, 0.8398, 0.6418], ["Ba", 0.2122, 0.0403, 0.9153], ["O", 0.9085, 0.5464, 0.9114], ["Al", 0.5858, 0.2787, 0.7145], ["O", 0.6866, 0.186, 0.7972], ["O", 0.5105, 0.502, 0.6291], ["O", 0.1238, 0.5196, 0.8686], ["O", 0.7455, 0.7612, 0.777], ["O", 0.9588, 0.0551, 0.7874], ["Ba", 0.0612, 0.8535, 0.7813], ["O", 0.8511, 0.6754, 0.9653], ["O", 0.7109, 0.6334, 0.7164], ["O", 0.6844, 0.8402, 0.6288], ["O", 0.4731, 0.2879, 0.7767], ["O", 0.176, 0.2117, 0.719], ["O", 0.1845, 0.8265, 0.9639], ["Al", 0.6322, 0.8548, 0.8504], ["O", 0.4622, 0.6184, 0.7539], ["O", 0.8019, 0.919, 0.8652], ["O", 0.8336, 0.1657, 0.6267], ["O", 0.4655, 0.5169, 0.8073], ["O", 0.4988, 0.0167, 0.629], ["O", 0.5029, 0.8397, 0.9229], ["O", 0.9046, 0.2239, 0.8646], ["Ba", 0.3258, 0.3789, 0.6687], ["O", 0.2034, 0.0963, 0.8172], ["Al", 0.5082, 0.1758, 0.6431], ["Al", 0.8725, 0.7894, 0.7135], ["O", 0.3166, 0.7897, 0.7327], ["Ba", 0.1791, 0.9899, 0.6765], ["O", 0.106, 0.5315, 0.727], ["Al", 0.924, 0.393, 0.7298], ["Al", 0.8135, 0.94, 0.7666], ["O", 0.188, 0.7047, 0.9191], ["Al", 0.8256, 0.6536, 0.8988], ["O", 0.5775, 0.1544, 0.7418], ["Al", 0.8725, 0.5854, 0.8354], ["O", 0.2307, 0.3052, 0.7745], ["O", 0.2487, 0.5928, 0.785], ["Al", 0.2966, 0.6338, 0.7487], ["O", 0.0361, 0.7306, 0.8272], ["Al", 0.4384, 0.1115, 0.7688], ["O", 0.4383, 0.6002, 0.6973], ["O", 0.6905, 0.85, 0.9636], ["O", 0.4739, 0.3651, 0.7232], ["Al", 0.5865, 0.9976, 0.8073], ["O", 0.9842, 0.1424, 0.678], ["O", 0.1638, 0.8329, 0.6266], ["Al", 0.02, 0.3737, 0.8459], ["Al", 0.9802, 0.1672, 0.6422], ["Al", 0.2783, 0.457, 0.7964], ["O", 0.8888, 0.8292, 0.6763], ["Al", 0.3385, 0.7991, 0.9439], ["O", 0.4969, 0.9746, 0.9637], ["Al", 0.2418, 0.479, 0.9428], ["O", 0.6495, 0.3314, 0.9643], ["O", 0.1431, 0.3418, 0.8232], ["O", 0.6577, 0.3221, 0.6268], ["O", 0.506, 0.1981, 0.6804], ["O", 0.0056, 0.5333, 0.9656], ["Al", 0.5421, 0.3987, 0.8065], ["Al", 0.9689, 0.2112, 0.9357], ["Al", 0.8797, 0.077, 0.8848], ["O", 0.0094, 0.5241, 0.6283], ["O", 0.3466, 0.1664, 0.6288], ["Al", 0.7386, 0.1699, 0.7588], ["O", 0.7718, 0.5787, 0.8651], ["Ba", 0.6402, 0.2255, 0.8789], ["O", 0.1545, 0.3196, 0.9644], ["O", 0.3366, 0.0241, 0.8653], ["O", 0.7013, 0.7067, 0.9164], ["Al", 0.8377, 0.8151, 0.9452], ["O", 0.1843, 0.7267, 0.6772], ["O", 0.5601, 0.8099, 0.8124], ["O", 0.8614, 0.3737, 0.765], ["O", 0.4759, 0.3025, 0.9111], ["O", 0.8904, 0.9504, 0.7306], ["O", 0.0293, 0.1307, 0.909], ["Ba", 0.5007, 0.8298, 0.673], ["O", 0.987, 0.0067, 0.627], ["Al", 0.5672, 0.688, 0.7875], ["O", 0.9061, 0.4303, 0.8296], ["Al", 0.3558, 0.1017, 0.8317], ["O", 0.373, 0.5371, 0.9168], ["Al", 0.5302, 0.6997, 0.9079], ["O", 0.2815, 0.0665, 0.7494], ["O", 0.9776, 0.9767, 0.9638], ["Al", 0.1169, 0.18, 0.8025], ["Ba", 0.7931, 0.5199, 0.6646], ["O", 0.4909, 0.286, 0.8366], ["O", 0.774, 0.0863, 0.9151], ["O", 0.1397, 0.311, 0.6275], ["O", 0.4124, 0.0078, 0.8016], ["Al", 0.1512, 0.7098, 0.7143], ["Al", 0.5307, 0.561, 0.7234], ["O", 0.5946, 0.999, 0.8459], ["Al", 0.0117, 0.6743, 0.9432], ["O", 0.8435, 0.697, 0.6249], ["Al", 0.1651, 0.6808, 0.641], ["O", 0.7347, 0.4947, 0.8062], ["O", 0.8854, 0.2072, 0.7313], ["Ba", 0.2859, 0.7747, 0.8473], ["O", 0.6777, 0.9881, 0.7693], ["O", 0.9664, 0.7983, 0.9201], ["O", 0.5087, 0.7018, 0.8701], ["O", 0.3185, 0.6732, 0.6288], ["O", 0.778, 0.3814, 0.7098], ["O", 0.3474, 0.1761, 0.9643], ["Al", 0.4997, 0.3327, 0.9479], ["O", 0.0694, 0.3983, 0.9237], ["Al", 0.6561, 0.9836, 0.9439], ["Al", 0.9892, 0.1347, 0.7156], ["Ba", 0.3712, 0.4026, 0.8716], ["O", 0.0258, 0.7689, 0.7204], ["O", 0.316, 0.6456, 0.9653]]}, "definitions": "The barrier for holes is the channel's valence edge less the insulator's, and that for electrons is the insulator's conduction edge less the channel's. By our own rule, the glass's valence edge passes over one filled level for every 20 anions, which in oxides usually puts it 0.2 to 0.7 eV under the highest, and with nitrogen can put it further. Its conduction edge passes over up to as many empty levels that are spread over fewer than ten atoms.", "run_times": ["r²SCAN and HSE06 on the channel's crystal (8 atoms): 8 s on 16 vCPUs (Intel Xeon).", "melt, quench and vibrations of the glass with PET-MAD, 6 runs (120 atoms): 1,482 to 2,731 s each on 4 vCPUs (AMD EPYC, Intel Xeon).", "r²SCAN relaxation of the glass in the DFT code, 6 runs (120 atoms): 84 to 347 s each on 16 vCPUs (AMD EPYC, Intel Xeon).", "levels of the glass in the DFT code, once with HSE06 and twice with dielectric-dependent PBE0, 6 runs (120 atoms): 211 to 323 s each on 16 vCPUs (AMD EPYC).", "melt and quench of the insulator on the channel with PET-MAD, 10 runs (288 atoms): 716 to 3,386 s each on 16 vCPUs (AMD EPYC, Intel Xeon).", "r²SCAN relaxation of the stack in the DFT code, 10 runs (384 atoms): 146 to 328 s each on 16 vCPUs (AMD EPYC, Intel Xeon)."]}